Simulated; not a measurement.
{"formula": "Sr2CoZnN", "space_group": "P4/mmm", "property": "magnetocrystalline anisotropy and orbital moments", "method": {"name": "r²SCAN with spin–orbit coupling, in the projected form, by second variation, summed by tetrahedra", "program": "dft", "known_error": "On 20 ferromagnetic metals in our tests, given their measured structures and orders, it had the measured easy direction for 16 and the anisotropy constant within a factor of two for 10, but another order can reverse its sign. r²SCAN has no unique form for spins that can tilt. On 60 random magnets with small cells, in the DFT code but with smearing, older PAW data and coarser k-meshes, the spin–orbit part in its multicollinear form, which we trust less, differed from the projected form's by a median of 21%, and had the other sign for 6. In the projected form, second variation came within 10% of self-consistent runs for 56 of the 58 of those that had both."}, "notes": ["The anisotropy is for 0 K, and includes the dipolar energy. We haven't tested the orbital moments against measurements.", "The remaining notes are on the crystal's structure and ground state.", "r²SCAN can give a metal moments that are too large, or that the real one lacks, and can choose the wrong order.", "r²SCAN puts the magnetic metals Cr, Fe and Co too low in energy beside many of their compounds, so this crystal's energy above the hull may be too high."], "values": {"anisotropy_constant_MJ_per_m3": -0.45, "anisotropy_energy_meV_per_magnetic_atom": -0.3, "easy_plane_at_right_angles_to": "c", "direction_is_clear_of_the_k_point_error": true, "orbital_moments_μB": {"spins along c": {"Co": 0.035, "Zn": -0.004}, "spins along a": {"Co": 0.06, "Zn": -0.002}}}, "structure": {"cell": {"a": 5.444, "c": 3.571}, "sites": [["Sr", "2e", 0, 0.5, 0.5], ["Co", "1a", 0, 0, 0], ["Zn", "1c", 0.5, 0.5, 0], ["N", "1b", 0, 0, 0.5]], "relaxed_in": "r²SCAN", "starting_structure": "a calculated one from the Alexandria database"}, "ground_state": {"method": "r²SCAN", "program": "dft", "energy_above_hull_meV_per_atom": 89, "magnetic_order": "antiferromagnetic"}, "notes_on_the_results": {"notes": ["In the calculated order, spins are opposed in all of the Co–Co pairs at 3.57 Å. The real crystal's pattern can be another.", "Spin–orbit coupling is added to the collinear state by second variation. In r²SCAN the spin moments within atomic spheres are Co ±1.35, Zn ±0.15 μB.", "The spins lie in the plane at right angles to c. Along c they cost 0.296 meV per magnetic atom more, so K = −0.45 MJ/m³, to within about 0.01 from the k-points and how they are summed.", "In meV per magnetic atom, the energy along a less that along c is made of −0.277 from spin–orbit coupling in second variation with smearing, −0.006 from removing the smearing and −0.014 from the dipolar fields between the atoms (without a sample's shape). Half the change in each element's spin–orbit energy is Sr −0.016, Co −0.255, Zn +0.008, N −0.014. That splits what two elements cause together equally between them, and would add up to the first part if second order were exact.", "Orbital moments are means over a site's atoms, projected on orthogonalised (Löwdin) atomic orbitals, in second variation, and positive where parallel to the atom's spin.", "The dipolar part is summed over the spin density of the run without spin–orbit coupling. It leaves out each atom's field on itself, taking an atom to be all the points that lie nearest to it. With touching spheres as the atoms, it would be −0.017 meV per magnetic atom, in place of −0.014.", "In its projected form, r²SCAN sees the spin density only along the direction that is being tested, so a tilt of the spins away from that direction has no exchange field.", "The finest k-mesh has 1,728 points. The directions' energies are summed on it by tetrahedra, which have no smearing but converge more slowly with the k-mesh. The density, the spin and orbital moments and the elements' shares have a Gaussian smearing of 0.1 eV. The PAW data and the cutoff, of 561 eV, are the defaults of the DFT code."]}, "run_times": {"this_property": ["r²SCAN single point (10 atoms, 216 k-points, spin-polarised): 17 s on 4 vCPUs (Intel Xeon).", "NumPy and SciPy, dipolar sum over the spin density: 4 s on 4 vCPUs (Intel Xeon).", "r²SCAN single point with force-theorem magnetic anisotropy, continued from the converged state (10 atoms, 216 k-points, 1,728-point k-mesh for the non-self-consistent bands, spin-polarised): 3.1 min on 4 vCPUs (Intel Xeon).", "Together these used 14 vCPU-minutes."]}}